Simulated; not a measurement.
{"formula": "SiO2", "space_group": "P3_221", "property": "orbital make-up of the electronic states", "method": {"name": "r²SCAN, with Löwdin's projections of the states", "program": "our DFT code", "known_error": "In our tests on 61 crystals, our DFT code and VASP agreed within 0.05 eV on a centre and 1 point on a share nine times in ten, but another choice of orbitals often changes a share by 10 to 60% of itself, and typically moves a centre by 0.1 eV, or by 0.3 for an early metal's d and 0.7 for a metal's p."}, "notes": ["Our DFT code projects the states on free atoms' orbitals, made orthogonal by Löwdin's method, and our own script averages over energy, so counts and shares are approximate.", "A shell's centre is the mean energy of the middle 80% of its filled states, over all its element's atoms, and its marks are the means around their 10% and 90% points. Its count includes its share of the bonds, so a formally empty shell has one too.", "What a shell has below the lowest energy that is counted, as in the 2s bands of N, O and F, is left out, so its count can be short.", "Energies are from the valence-band top, and states are counted down to −12 eV. A shell may have gaps between its marks, so its centre is a mean and needn't be a level. Weight in a distant band can pull a mark far out, and the centre too.", "The shares of the highest filled and the lowest empty state are means over any states that are degenerate with them. Those within 0.3 eV can differ, since a flatter band nearby can outweigh that state.", "The remaining notes are on the crystal's structure and ground state.", "The gap in r²SCAN is typically 20 to 30% too narrow, by our tests."], "caution": "Some of these results are doubtful; see the notes after them.", "values": {"filled_shells": {"Si 3p": {"electrons_per_atom": 0.9, "centre_eV": -4.52, "lower_mark_eV": -6.7, "upper_mark_eV": -1.7}, "O 2p": {"electrons_per_atom": 5.2, "centre_eV": -2.65, "lower_mark_eV": -6.6, "upper_mark_eV": -0.4}}, "shares_within_0.3_eV_of_the_valence_band_top_percent": {"O 2p": 98, "Si 3p": 1, "the rest": 1}, "shares_within_0.3_eV_of_the_conduction_band_bottom_percent": {"Si 3p": 5, "O 2p": 3, "the rest": 92}, "shares_of_the_highest_filled_state_percent": {"O 2p": 99, "the rest": 1}, "shares_of_the_lowest_empty_state_percent": {"O 2p": 2, "the rest": 98}}, "structure": {"cell": {"a": 4.922, "c": 5.417}, "sites": [["Si", "3a", 0.4692, 0, "2/3"], ["O", "6c", 0.1446, 0.7313, 0.5485]], "relaxed_in": "r²SCAN", "starting_structure": "a measured one from the Crystallography Open Database"}, "ground_state": {"method": "r²SCAN", "program": "our DFT code", "energy_above_hull_meV_per_atom": 0, "magnetic_order": "none"}, "notes_on_the_results": {"notes": ["The rest of the states lies in shells that aren't named, such as most elements' outer s, or in no orbital, as between the atoms. At the conduction-band bottom it is so large that the named shells are a poor description."]}, "run_times": {"this_property": ["Our DFT code, r²SCAN single point with density of states (9 atoms, 180 k-points, 1,690-point k-mesh for the density of states): 9 s on 16 vCPUs (Intel Xeon)."]}}